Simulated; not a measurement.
{"formula": "Cs3Sb2Cl9", "space_group": "P-3m1", "property": "relaxed structure and ground state", "method": {"name": "r²SCAN+D4", "program": "dft", "in_general": "The crystal is relaxed with density functional theory in a plane-wave PAW code, using r²SCAN+D4, with spin. That is r²SCAN, a meta-GGA functional, with the D4 correction for dispersion forces. DFT starts from a learned potential's guess (PET-MAD or PET-OMat) where that lies near the starting structure, and from the starting structure too where the guess goes far. A few collinear magnetic orders are tried wherever a moment survives, and the relaxation keeps the starting symmetry unless such an order lowers it. All this is at 0 K, for perfectly ordered crystals, without zero-point energy, spin–orbit coupling or a Hubbard U. D4 adds an attraction between pairs of atoms, whose strength goes by their elements, their numbers of neighbours and their estimated charges, and a term for triples. For many elements the pairs' strength can change abruptly with the number of neighbours, which put steps of up to 40 meV per atom in the energies of their measured crystals as we scaled the cells. Such steps turned up with Be, Na, Mg, K, Ca, Cr, Mn, Fe, Co, Ni, Rb, Sr, Tc, Ru, Pd, In, Sn, Cs, Ba, Eu, Re, Os, Tl and Pb, though seldom with some of them. Smaller ones, of up to about 7 meV per atom, also turned up with some of the other elements, most often Mo and W."}, "notes": ["The dispersion term of r²SCAN+D4 can change abruptly with an atom's number of neighbours. As we scaled measured crystals' cells, this put steps of up to 5 meV per atom in the energies of some with Cs. We didn't check this crystal or its elements' references for such a step. One could make its cell and energy wrong."], "structure": {"cell": {"a": 7.577, "c": 9.29}, "sites": [["Cs", "1a", 0, 0, 0], ["Cs", "2d", "1/3", "2/3", 0.3311], ["Sb", "2d", "1/3", "2/3", 0.8113], ["Cl", "3e", 0.5, 0, 0], ["Cl", "6i", 0.1736, 0.8264, 0.6631]], "relaxed_in": "r²SCAN+D4", "starting_structure": "a measured one from the Crystallography Open Database", "before_relaxation": {"space_group": "P321", "cell": {"a": 7.633, "c": 9.345}, "sites": [["Cs", "1a", 0, 0, 0], ["Cs", "2d", "1/3", "2/3", 0.3241], ["Sb", "2d", "1/3", "2/3", 0.8139], ["Cl", "3e", 0.4706, 0, 0], ["Cl", "6g", 0.1517, 0.7947, 0.6781]]}}, "values": {"volume_Å3_per_atom": 32.99, "density_g_per_cm3": 3.46, "formation_energy_eV_per_atom": -1.686, "band_gap_eV": 2.5, "least_direct_gap_eV": 2.61, "magnetic_order": "none"}, "measured": ["The calculation began from the structure of COD 8104220 (Zeitschrift für Kristallographie 134, 142, 1971)."], "notes_on_the_results": {"notes": ["Relaxed Cs₃Sb₂Cl₉: space group P-3m1, 14 atoms in the primitive cell, 32.99 Å³ per atom, 3.46 g/cm³", "The crystal began in space group P321 with 14 atoms in the primitive cell, and ended within 0.03 Å of this higher symmetry.", "Neighbours: Cs1 has 12 Cl (6 at 3.79 and 6 at 3.87 Å) [CsCl₁₂ cuboctahedron]. Cs2 has 12 Cl (3 at 3.73, 3 at 3.77 and 6 at 3.79 Å) [CsCl₁₂ cuboctahedron]. Sb has 6 Cl (3 at 2.51 and 3 at 2.80 Å). Cl1 has 2 Sb at 2.80 Å (180° apart) and 4 Cs (2 at 3.77 and 2 at 3.79 Å). Cl2 has 1 Sb at 2.51 Å and 4 Cs (1 at 3.73, 2 at 3.79 and 1 at 3.87 Å).", "DFT ends in this structure both from the starting structure and from a learned potential's guess.", "Formation energy: −1.686 eV per atom, from bcc Cs (space group Im-3m), rhombohedral Sb (space group R-3m) and Cl₂ molecules.", "Magnetism: no moments survive from a start with parallel spins.", "Band gap (r²SCAN+D4): 2.50 eV, indirect, from Γ to a point near k = (0, 0.17, 0.42). The least direct gap is 2.61 eV, at Γ. Here k is in the reciprocal axes of the conventional cell."]}, "run_times": {"this_calculation": ["r²SCAN+D4 single point, 2 runs (14 atoms, 18 k-points, spin-polarised): 26 to 27 s each on 4 vCPUs (Intel Xeon).", "r²SCAN+D4 relaxation, 2 runs (14 atoms, 18 k-points): 28 s (7 steps) and 35 s (8 steps) on 4 vCPUs (Intel Xeon).", "r²SCAN+D4 relaxation (14 atoms, 100 k-points, 2 steps): 11 s on 16 vCPUs (Intel Xeon).", "r²SCAN+D4 single point with band energies, 2 runs (14 atoms, 18 k-points): 12 s (bands at 15 k-points) and 16 s (bands at 24 k-points) on 4 vCPUs (AMD EPYC).", "Together these used 13 vCPU-minutes."]}}